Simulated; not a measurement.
{"step": "CH3CH(CH3)OH* → CH3CH(CH3)O* + H*", "face": "C49-TiSi₂(021)", "about": "Part of a network of reactions for the thermal atomic layer deposition of TiSi2 on itself. The slab was cut from the crystal at rev-vdW-DF2's lattice (a = 3.537, b = 13.585, c = 3.572 Å), and is 8.6 Å thick, with its lowest 56% of atoms held and Si outermost. In rev-vdW-DF2 it had the lowest surface energy, by only 0.1%, of 34 endings of 9 low-index faces that aren't polar, each in its smallest cell, at chemical potentials midway between those of the film's equilibria with its two neighbouring solids. In rev-vdW-DF2's tests of this slab with Cl, CO and an adatom, a finer k-mesh than the energies' moved an energy of adsorption by up to 0.010 eV (0.7%), a wider cell (where the site was the same) by 0.01 eV (0.8%), and more held layers by 0.04 eV (3.3%), where the percentages are of those energies' mean size. By rev-vdW-DF2's static energies this ending would take up more Si even at the film's Si-poor limit, so a lone fragment here binds to a face that would probably be partly covered. The solid TiSi2 of a cycle's reactions is the usual form, against which this one's static energy is -0.015 eV an atom in rev-vdW-DF2. The film is taken to be this form of the crystal, though it may grow in another, or be amorphous.", "method": "Plane-wave PAW DFT in our DFT code. rev-vdW-DF2 made the structures and vibrations, from starts that learned potentials proposed, and r²SCAN+rVV10, optB88-vdW and RPBE are single points on those structures. optB88-vdW is close kin to rev-vdW-DF2, so their agreement shows little, and RPBE has no dispersion, so it binds large fragments too weakly. A star marks what is adsorbed. Each fragment is alone in its cell on a clean face, where a film that grows is crowded and rough. Energies are electronic, with no zero-point energy unless they say so. The slab is Ti30Si60, with its lowest 50 atoms held, in a cell of 1.36 nm² by 25 Å, with a dipole correction. Its k-mesh is 2×2 shifted for structures and 3×3 for energies, which are extrapolated from a Gaussian smearing of 0.2 eV. Each energy had a search for lower electronic states. rev-vdW-DF2's also tested for a magnet, and the other methods have spin only where it found one. Wavenumbers are with the slab held still, so by the reduced mass the stretch of a bond to one of its atoms is too low, by up to about half where that atom is much the lighter. Reactants and products are each at their lowest found, and apart, from runs that aren't among those timed here. Free molecules and solids were relaxed in rev-vdW-DF2 too, in cells and meshes of their own, and each method has one cutoff for them and the slab. Atoms count as bonded within 1.22 times the sum of their covalent radii plus 0.1 Å, and hollows of different stacking aren't told apart.", "search": "The learned potential PET-MAD began 18 scans and 40 guesses with the bonds half made, and refined the lowest, which it also tried at 24 other places. Another learned potential climbed from 32 copies of the lowest tops. DFT tried 4 of the lowest paths, and a lower one may exist. Moves between sites and conformers are taken to be faster than the step. One calculator jumped between all these structures, which is the likely cause of any warning on its trajectory's energy.", "known_errors": ["Against 15 barriers of small molecules on Ru, Rh, Ir and NiAl, derived from measurements (three are those of functionals that match molecular beams, one of them RPBE), the mean absolute error was 0.41 eV (46% of the mean size) in rev-vdW-DF2, 0.50 (55%) in r²SCAN+rVV10, 0.35 (39%) in optB88-vdW and 0.16 (18%) in RPBE. On average rev-vdW-DF2 put the 7 from the gas 0.56 eV (77%) too low, the 5 splittings on the surface 0.29 eV (31%) too low and the 3 recombinations 0.28 eV (22%) too high. In rev-vdW-DF2, 29 differences between them of over 0.2 eV (0.87 on average) were 58% off, and 86% had the right sign. So rev-vdW-DF2 missed our pass mark (0.2 eV and 25%, with differences under 50% off and 85% right in sign). RPBE met it. Trends between faces are barely tested. No measured case had a halogen, a precursor or a large ligand, or was on Mo or a silicide.", "A random 162 steps were searched again on PET-MAD alone, about three times as hard and from another seed. In rev-vdW-DF2 its top was over 0.1 eV lower (about 14% of a typical barrier) in 24, and that much higher in 11. Only 10 of the lower ones were converged saddles that lead to the products, and those were at most 0.5 eV lower.", "As a test of the program alone, VASP made r²SCAN+rVV10 single points on the same structures for 1099 steps of smaller fragments without spin. Its barriers differed from our DFT code's by a mean 0.004 eV (0.6% of their mean size), and by at most 0.03."], "outcome": "The top is a saddle that was converged on DFT's forces, with a negative curvature along its mode. DFT relaxations from its two sides gave the structures before and after it. Those could stop at 0.05 eV/Å, so either may be a shelf and no true minimum.", "top_above_the_reactants_eV": {"rev-vdW-DF2": 0.38, "r²SCAN+rVV10": 0.37, "optB88-vdW": 0.41, "RPBE": 0.78, "range": "0.41 eV, 85% of their mean size (0.04 eV without RPBE)"}, "top_above_the_free_molecule_eV": {"rev-vdW-DF2": -0.28, "r²SCAN+rVV10": -0.35, "optB88-vdW": -0.29, "RPBE": 0.73, "range": "1.08 eV, 262% of their mean size (0.07 eV without RPBE)", "signs": "differ, but only by RPBE's"}, "reaction_energy_eV": {"rev-vdW-DF2": -1.45, "r²SCAN+rVV10": -1.61, "optB88-vdW": -1.49, "RPBE": -1.01, "range": "0.60 eV, 43% of their mean size (0.16 eV without RPBE)", "signs": "agree"}, "rates": {"about": "By transition-state theory, at kT/h over the highest in free energy of the top and the two sides, with no tunnelling, diffusion or count of equivalent paths. Where two fragments meet, a constant is per site, and is to be multiplied by both coverages. The adsorbate's atoms vibrate harmonically on a rigid slab, with imaginary modes and those under 50 cm⁻¹ raised to that, which understates the entropy of what is loosely bound.", "°C": [200, 300, 400], "forward": {"rev-vdW-DF2_zero_point_change_to_the_top_eV": -0.18, "rev-vdW-DF2_prefactor_over_the_top_at_300_°C_per_s": "1.5e+12", "log10_rate_constant_per_s": {"rev-vdW-DF2": [10.0, 10.4, 10.7], "r²SCAN+rVV10": [10.1, 10.5, 10.8], "optB88-vdW": [9.7, 10.2, 10.5], "RPBE": [5.8, 6.9, 7.7], "range": [4.3, 3.6, 3.1], "range_without_RPBE": [0.4, 0.3, 0.3]}}, "backward": {"rev-vdW-DF2_zero_point_change_to_the_top_eV": -0.07, "rev-vdW-DF2_prefactor_over_the_top_at_300_°C_per_s": "1.0e+13", "log10_rate_constant_per_s": {"rev-vdW-DF2": [-5.8, -2.4, -0.1], "r²SCAN+rVV10": [-7.4, -3.8, -1.2], "optB88-vdW": [-6.5, -3.1, -0.6], "RPBE": [-5.4, -2.1, 0.2], "range": [2.0, 1.7, 1.4], "range_without_RPBE": [1.6, 1.4, 1.1]}}, "from_the_gas": {"about": "Of an ideal gas that is trapped at every collision, and then either leaves or takes this step, on 15 sites a nm².", "collisions_per_site_and_s_at_10_Pa": [10000.0, 9500.0, 8700.0], "log10_chance_per_collision": {"rev-vdW-DF2": [-0.4, -0.9, -1.2], "r²SCAN+rVV10": [-0.1, -0.4, -0.7], "optB88-vdW": [-0.3, -0.8, -1.2], "RPBE": [-10.9, -9.7, -8.8], "range": [10.8, 9.3, 8.1], "range_without_RPBE": [0.3, 0.5, 0.5]}}}, "in_rev-vdW-DF2": {"apart": {"CH3CH(CH3)OH*": "O to 1 Si", "CH3CH(CH3)O*": "O to 1 Si and 1 Ti", "H*": "H to 1 Si"}, "along_the_path": {"before": {"eV_against_the_top_on_the_structures_mesh": -0.35, "parting_O11–H12_Å": 1.0, "bonded": "O to 1 Si and 1 Ti"}, "top": {"eV_against_the_top_on_the_structures_mesh": 0.0, "parting_O11–H12_Å": 1.3, "bonded": "O to 1 Si and 1 Ti"}, "after": {"eV_against_the_top_on_the_structures_mesh": -1.79, "parting_O11–H12_Å": 3.49, "bonded": "O to 1 Si and 1 Ti; H to 1 Si"}}, "at_the_top": {"bonds_to_the_slab_Å": {"O11–Si(s)": [1.85], "O11–Ti(s)": [2.41]}, "own_bonds_Å": {"C1–C5": 1.52, "C5–C7": 1.51, "C5–O11": 1.5}, "bader_charge_e": -0.45, "bader_charges_e": {"C1": 0.02, "C5": 0.37, "C7": 0.03, "O11": -1.22}, "work_function_eV": {"clean": 4.95, "with_it": 4.16}, "d_band_centre_of_the_bonded_atoms_when_clean_eV": 1.01, "largest_move_of_a_slab_atom_Å": 0.35, "wavenumbers_cm-1": "1384i 48 59 76 151 228 230 241 300 389 449 534 688 736 870 909 920 1063 1128 1133 1173 1309 1322 1358 1372 1423 1427 1439 1448 2939 2941 2948 3012 3013 3019 3020", "structure_Å": "C1 0.00 0.00 2.80; H2 0.79 -0.77 2.84; H3 -0.33 0.21 3.83; H4 -0.86 -0.40 2.25; C5 0.52 1.28 2.17; H6 -0.29 2.02 2.05; C7 1.70 1.89 2.89; H8 2.04 2.80 2.38; H9 2.54 1.17 2.95; H10 1.40 2.15 3.91; O11 0.94 0.98 0.76; H12 1.82 0.03 0.66; Ti(s) 1.54 2.50 -1.02; Si(s) -0.25 0.43 -0.56"}}, "notes": ["No barrier was sought between the gas and its adsorbed state."], "run_times": ["a search for a fragment's poses with the learned potential PET-MAD (102 atoms): 545 s on 16 vCPUs (Intel Xeon).", "a search for a step's saddles with the learned potential PET-MAD (102 atoms): 1,475 s on 16 vCPUs (Intel Xeon).", "rev-vdW-DF2 search for a saddle and its ends in our DFT code, with the learned potential PET-MAD choosing the steps, 2 runs (102 atoms): 345 to 1,926 s each on 16 vCPUs (AMD EPYC, Intel Xeon).", "rev-vdW-DF2 relaxation of a slab in our DFT code (90 atoms): 52 s on 16 vCPUs (Intel Xeon).", "rev-vdW-DF2 single point on a slab in our DFT code, with a search for lower electronic states, 3 runs (90 to 102 atoms): 31 to 880 s each on 16 vCPUs (AMD EPYC, Intel Xeon).", "r²SCAN+rVV10 single point on a slab in our DFT code, with a search for lower electronic states, 2 runs (90 to 102 atoms): 119 to 149 s each on 16 vCPUs (AMD EPYC).", "optB88-vdW single point on a slab in our DFT code, with a search for lower electronic states, 2 runs (90 to 102 atoms): 33 to 47 s each on 16 vCPUs (AMD EPYC).", "RPBE single point on a slab in our DFT code, with a search for lower electronic states, 2 runs (90 to 102 atoms): 41 to 44 s each on 16 vCPUs (AMD EPYC).", "searches for saddles and their ends with a learned potential, and not DFT (102 atoms): 18 s on one shared H100.", "rev-vdW-DF2 force constants of an adsorbate by finite differences in our DFT code, 2 runs (102 atoms): 703 to 1,338 s each on 16 vCPUs (Intel Xeon)."]}